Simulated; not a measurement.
{"formula": "Ag2Mo2O7", "space_group": "P-1", "property": "point defect", "of": {"defect": "interstitial H"}, "method": {"name": "DD-RSH-CAM supercell at one k-point, with the atoms held where r²SCAN left them after a search in PBEsol, and corrected for its size", "program": "VASP 6.6.1, with our DFT code for the band gap and the permittivities, and pydefect 0.10.1 for the correction"}, "notes": ["Charges from +1 to −1 were calculated, in a supercell of 88 atoms whose images lie 10.0 Å apart. There, at one mean-value k-point, away from Γ, VASP relaxed twelve defect structures with PBEsol, and then, with r²SCAN, the best at each charge that the defect held. A relaxation stops, often at its first step in the second functional, once it is predicted to gain under 4 meV more in the first or 8 meV in the second, and that gain is counted. One that runs out of steps may have up to 50 meV left. The size correction (after Kumagai and Oba) uses a static permittivity of 10 to 24 by axis.", "VASP then ran DD-RSH-CAM on four of the defect's structures and on the perfect cell, with the atoms held. Those are the states that were stable in r²SCAN or might become so, and the hybrid hasn't tested any other charge. The valence-band top is the perfect cell's highest level, moved by r²SCAN's step from its k-point to the true top, and the gap of 4.1 eV is DD-RSH-CAM's by our DFT code. DD-RSH-CAM's share of exact exchange falls from 100% at short range to 18% at long range, which is the inverse of the crystal's electronic permittivity, and is half way between at 0.3 Å. Where a band edge is made of d levels whose shell isn't full, DD-RSH-CAM's gap can be far too wide: by 1 to 3 eV in the monoxides from MnO to NiO (Liu et al., 2020, J. Phys.: Condens. Matter 32, 015502). In our tests it is 0.7 eV too wide in TiO₂, whose shell is empty, and in LiCoO₂, whose cobalt has no moment, it is 6.5 eV where HSE06 gives 4.2.", "Only its likeliest places were calculated, so a lower one may have been missed. Only the nearest neighbours are listed, so longer bonds may be left out.", "The remaining notes are on the crystal's structure and ground state.", "r²SCAN puts Cu's and Ag's filled d levels too high, so such a compound's gap is typically 0.8 to 1.5 eV too narrow, and can close."], "caution": "Some of these results are doubtful; see the notes after them.", "values": {"host_band_gap_eV": 4.07, "stable_charges": [1, 0], "further_charges_may_be_stable": true, "transition_levels": [{"charges": "+1/0", "above_valence_band_eV": 2.79, "below_conduction_band_eV": 1.28}]}, "structure": {"cell": {"a": 6.07, "b": 7.523, "c": 7.672, "alpha": 111.51, "beta": 92.5, "gamma": 113.14}, "sites": [["Ag", "2i", 0.2061, 0.2135, 0.2255], ["Ag", "2i", 0.2266, 0.7286, 0.5428], ["Mo", "2i", 0.2408, 0.7295, 0.0433], ["Mo", "2i", 0.3293, 0.3247, 0.7472], ["O", "2i", 0.075, 0.3789, 0.8928], ["O", "2i", 0.1388, 0.7502, 0.8383], ["O", "2i", 0.1669, 0.0537, 0.6667], ["O", "2i", 0.2501, 0.3902, 0.5647], ["O", "2i", 0.3571, 0.6409, 0.2682], ["O", "2i", 0.374, 0.9904, 0.2174], ["O", "2i", 0.4955, 0.3347, 0.0329]], "relaxed_in": "r²SCAN", "starting_structure": "a measured one from the Crystallography Open Database"}, "ground_state": {"method": "r²SCAN", "program": "our DFT code", "energy_above_hull_meV_per_atom": 0, "magnetic_order": "none"}, "notes_on_the_results": {"notes": ["As the Fermi level rises through the gap, the defect's charge goes from +1 to 0. (+1/0) lies 2.79 eV above the valence-band top and 1.28 eV below the conduction-band bottom. No negative state was found to be stable in the gap (but no starting structure put a second electron into the first one's distortion).", "Counting from the valence-band top, the study from r²SCAN's energies, in HSE06's gap of 3.1 eV, has (+1/0) at 2.27 eV. That puts (+1/0) 0.82 eV below HSE06's conduction-band bottom. That study's energy at a charge of 0 isn't plain r²SCAN's, whose self-interaction tends to spread a carrier. The trapped electron's energy is taken from its orbital, as calculated in the same structure without that carrier.", "At a charge of +1, it has 1 O at 1.04 Å. At a charge of 0, with one unpaired electron and 76% of the atoms' spin on one Mo, it has 1 O at 0.99 Å.", "At a charge of 0, DD-RSH-CAM leaves a force of 1.7 eV/Å, net of any in the perfect cell, on an atom, so that state might gain up to some tenths of an eV by relaxing. With self-interaction taken out, the study in r²SCAN traps an electron 0.82 eV from the conduction-band bottom, at a charge of 0. Methods can differ by half an eV or more on such a carrier, even on one structure.", "Another form of this crystal is 2 meV per atom lower, so this one may be unstable to a distortion that this supercell can't hold."], "on_the_method": {"known_error": "This sort of defect wasn't checked systematically, but donors' levels deeper than 0.1 eV were 0.4 eV from measured ones on average, and anion vacancies' 0.2 eV."}}, "run_times": {"this_property": ["Our DFT code, r²SCAN DFPT permittivity and Born charges with their ground state (22 atoms, 64 k-points, further k-points of its own for the field's response): 39 s on 16 vCPUs (Intel Xeon).", "Our DFT code, RPA@r²SCAN dielectric matrix at one q-point with its ground state (22 atoms, 2 k-points, 1,220 empty bands, 150 eV screening cutoff): 41 s on 16 vCPUs (AMD EPYC).", "Our DFT code, DD-RSH-CAM single point (22 atoms, 36 k-points): 2.7 min on 16 vCPUs (Intel Xeon).", "Our DFT code, DD-RSH-CAM's screened stand-in single point with band energies (22 atoms, 36 k-points, bands at 2 k-points): 3.2 min on 16 vCPUs (AMD EPYC).", "Our DFT code, r²SCAN single point (22 atoms, 36 k-points): 15 s on 4 vCPUs (AMD EPYC).", "Our DFT code, HSE06 single point with band energies (22 atoms, 36 k-points, bands at 2 k-points): 2.8 min on 16 vCPUs (AMD EPYC).", "Our DFT code, r²SCAN single point with band energies (22 atoms, 64 k-points, bands at 4 k-points): 10 s on 16 vCPUs (AMD EPYC).", "Our DFT code, r²SCAN DFPT Γ-point phonons, permittivity and Born charges with their ground state (22 atoms, 64 k-points, further k-points of its own for the field's response): 92 s on 16 vCPUs (AMD EPYC).", "pydefect, finite-size charge corrections, 18 runs: 2 to 6 s each on 4 vCPUs, summing to 63 s.", "Its runs, timed or not, include those on the perfect crystal, and the semilocal search for the defect's structures."]}}